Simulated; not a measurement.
{"step": "AlH3Br* → AlH2Br* + H*", "face": "D0₂₃-ZrAl₃(110)", "about": "Part of a network of reactions for the thermal atomic layer deposition of ZrAl3 on itself. The slab was cut from the crystal at rev-vdW-DF2's lattice (a = 4.007, c = 17.296 Å), and is 8.6 Å thick, with its lowest 57% of atoms held and Al outermost. In rev-vdW-DF2 it had the lowest surface energy of 26 endings of 5 low-index faces that aren't polar, each in its smallest cell, at chemical potentials midway between those of the film's equilibria with its two neighbouring solids. In rev-vdW-DF2's tests of this slab with Cl, CO and an adatom, a finer k-mesh than the energies' moved an energy of adsorption by up to 0.03 eV (1.9%), a wider cell (where the site was the same) by 0.01 eV (0.7%), and more held layers by 0.05 eV (3.6%), where the percentages are of those energies' mean size. The film is taken to be this form of the crystal, though it may grow in another, or be amorphous.", "method": "Plane-wave PAW DFT in our DFT code. rev-vdW-DF2 made the structures and vibrations, from starts that learned potentials proposed, and r²SCAN+rVV10, optB88-vdW and RPBE are single points on those structures. optB88-vdW is close kin to rev-vdW-DF2, so their agreement shows little, and RPBE has no dispersion, so it binds large fragments too weakly. A star marks what is adsorbed. Each fragment is alone in its cell on a clean face, where a film that grows is crowded and rough. Energies are electronic, with no zero-point energy unless they say so. The slab is Al66Zr18, with its lowest 48 atoms held, in a cell of 1.47 nm² by 25 Å, with a dipole correction. Its k-mesh is 2×2 shifted for structures and 3×3 shifted for energies, which are extrapolated from a Gaussian smearing of 0.2 eV. Each energy had a search for lower electronic states. rev-vdW-DF2's also tested for a magnet, and the other methods have spin only where it found one. Wavenumbers are with the slab held still, so by the reduced mass the stretch of a bond to one of its atoms is too low, by up to about half where that atom is much the lighter. Reactants and products are each at their lowest found, and apart, from runs that aren't among those timed here. Atoms count as bonded within 1.22 times the sum of their covalent radii plus 0.1 Å, and hollows of different stacking aren't told apart.", "search": "The learned potential PET-MAD began 18 scans and 40 guesses with the bonds half made, and refined the lowest, which it also tried at 24 other places. Another learned potential climbed from 32 copies of the lowest tops. DFT tried 2 of the lowest paths, and a lower one may exist. Moves between sites and conformers are taken to be faster than the step. One calculator jumped between all these structures, which is the likely cause of any warning on its trajectory's energy.", "known_errors": ["Against 15 barriers of small molecules on Ru, Rh, Ir and NiAl, derived from measurements (three are those of functionals that match molecular beams, one of them RPBE), the mean absolute error was 0.41 eV (46% of the mean size) in rev-vdW-DF2, 0.50 (55%) in r²SCAN+rVV10, 0.35 (39%) in optB88-vdW and 0.16 (18%) in RPBE. On average rev-vdW-DF2 put the 7 from the gas 0.56 eV (77%) too low, the 5 splittings on the surface 0.29 eV (31%) too low and the 3 recombinations 0.28 eV (22%) too high. In rev-vdW-DF2, 29 differences between them of over 0.2 eV (0.87 on average) were 58% off, and 86% had the right sign. So rev-vdW-DF2 missed our pass mark (0.2 eV and 25%, with differences under 50% off and 85% right in sign). RPBE met it. Trends between faces are barely tested. No measured case had a halogen, a precursor or a large ligand, or was on Mo or a silicide.", "In all 26 whole reactions that were checked against tabulated enthalpies (of metal halides, carbonyls and RuO₄), all four methods put the way from the gaseous precursor to the film too far uphill, by a mean 1.6 to 1.9 eV a molecule (47% to 57% of the mean size). Their spread doesn't show this error, and how it's shared among the steps is unknown.", "A random 162 steps were searched again on PET-MAD alone, about three times as hard and from another seed. In rev-vdW-DF2 its top was over 0.1 eV lower (about 14% of a typical barrier) in 24, and that much higher in 11. Only 10 of the lower ones were converged saddles that lead to the products, and those were at most 0.5 eV lower.", "As a test of the program alone, VASP made r²SCAN+rVV10 single points on the same structures for 1099 steps of smaller fragments without spin. Its barriers differed from our DFT code's by a mean 0.004 eV (0.6% of their mean size), and by at most 0.03."], "outcome": "The top is a saddle that was converged on DFT's forces, with a negative curvature along its mode. DFT relaxations from its two sides gave the structures before and after it. Those could stop at 0.05 eV/Å, so either may be a shelf and no true minimum.", "top_above_the_reactants_eV": {"rev-vdW-DF2": 0.07, "r²SCAN+rVV10": 0.09, "optB88-vdW": 0.06, "RPBE": 0.06, "range": "0.03 eV, of values near zero (0.03 eV without RPBE)"}, "reaction_energy_eV": {"rev-vdW-DF2": -0.27, "r²SCAN+rVV10": -0.3, "optB88-vdW": -0.28, "RPBE": -0.34, "range": "0.07 eV, 24% of their mean size (0.03 eV without RPBE)", "signs": "agree"}, "rates": {"about": "By transition-state theory, at kT/h over the highest in free energy of the top and the two sides, with no tunnelling, diffusion or count of equivalent paths. Where two fragments meet, a constant is per site, and is to be multiplied by both coverages. The adsorbate's atoms vibrate harmonically on a rigid slab, with imaginary modes and those under 50 cm⁻¹ raised to that, which understates the entropy of what is loosely bound.", "°C": [200, 300, 400], "forward": {"rev-vdW-DF2_zero_point_change_to_the_top_eV": -0.03, "rev-vdW-DF2_prefactor_over_the_top_at_300_°C_per_s": "9.4e+12", "log10_rate_constant_per_s": {"rev-vdW-DF2": [12.5, 12.6, 12.7], "r²SCAN+rVV10": [12.3, 12.4, 12.6], "optB88-vdW": [12.6, 12.7, 12.8], "RPBE": [12.6, 12.7, 12.8], "range": [0.3, 0.3, 0.2], "range_without_RPBE": [0.3, 0.3, 0.2]}}, "backward": {"rev-vdW-DF2_zero_point_change_to_the_top_eV": -0.03, "rev-vdW-DF2_prefactor_over_the_top_at_300_°C_per_s": "6.9e+12", "log10_rate_constant_per_s": {"rev-vdW-DF2": [9.5, 10.1, 10.6], "r²SCAN+rVV10": [8.9, 9.7, 10.2], "optB88-vdW": [9.5, 10.1, 10.6], "RPBE": [8.8, 9.6, 10.1], "range": [0.7, 0.5, 0.5], "range_without_RPBE": [0.6, 0.4, 0.4]}}}, "in_rev-vdW-DF2": {"apart": {"AlH3Br*": "Al to 4 Al and 1 Zr; Br to 1 Al; H to 1 Al (×3)", "AlH2Br*": "Al to 2 Al and 1 Zr; H to 1 Al (×2)", "H*": "H to 2 Al"}, "along_the_path": {"before": {"eV_against_the_top_on_the_structures_mesh": -0.07, "parting_Al1–H5_Å": 1.88, "bonded": "Al to 4 Al and 1 Zr; Br to 1 Al; H to 1 Al (×3)"}, "top": {"eV_against_the_top_on_the_structures_mesh": 0.0, "parting_Al1–H5_Å": 2.56, "bonded": "Al to 4 Al and 1 Zr; Br to 1 Al; H to 1 Al (×3)"}, "after": {"eV_against_the_top_on_the_structures_mesh": -0.28, "parting_Al1–H5_Å": 3.86, "bonded": "Al to 2 Al and 1 Zr; H to 1 Al (×2); H to 2 Al"}}, "at_the_top": {"bonds_to_the_slab_Å": {"Al1–Al(s)": [2.7, 2.72, 2.97, 2.98], "Al1–Zr(s)": [2.79], "Br2–Al(s)": [2.71], "H3–Al(s)": [1.75], "H4–Al(s)": [1.89], "H5–Al(s)": [1.64]}, "own_bonds_Å": {"Al1–Br2": 2.46, "Al1–H3": 1.8, "Al1–H4": 1.74}, "bader_charge_e": -1.88, "bader_charges_e": {"Al1": 1.27, "Br2": -0.79, "H3": -0.84, "H4": -0.81, "H5": -0.71}, "work_function_eV": {"clean": 4.21, "with_it": 4.5}, "d_band_centre_of_the_bonded_atoms_when_clean_eV": 1.24, "largest_move_of_a_slab_atom_Å": 0.18, "wavenumbers_cm-1": "139i 56 57 112 234 267 317 483 556 665 800 1105 1266 1310 1609", "structure_Å": "Al1 0.00 0.00 1.18; Br2 0.15 -1.98 2.62; H3 -1.77 0.14 1.47; H4 0.08 1.69 1.58; H5 2.50 -0.12 1.69; Zr(s) 0.32 -0.25 -1.58; Al(s) 2.72 -0.64 0.15; Al(s) 0.76 -2.66 0.08; Al(s) -2.31 0.26 -0.19; Al(s) -0.19 2.35 -0.17"}}, "run_times": ["a search for a fragment's poses with the learned potential PET-MAD (89 atoms): 268 s on 16 vCPUs (Intel Xeon).", "a search for a step's saddles with the learned potential PET-MAD (89 atoms): 1,243 s on 16 vCPUs (Intel Xeon).", "rev-vdW-DF2 search for a saddle and its ends in our DFT code, with the learned potential PET-MAD choosing the steps (89 atoms): 373 s on 16 vCPUs (AMD EPYC).", "rev-vdW-DF2 relaxation of a slab in our DFT code (84 atoms): 34 s on 16 vCPUs (Intel Xeon).", "rev-vdW-DF2 single point on a slab in our DFT code, with a search for lower electronic states, 3 runs (84 to 89 atoms): 63 to 909 s each on 16 vCPUs (AMD EPYC, Intel Xeon).", "r²SCAN+rVV10 single point on a slab in our DFT code, with a search for lower electronic states, 2 runs (84 to 89 atoms): 99 to 240 s each on 16 vCPUs (AMD EPYC, Intel Xeon).", "optB88-vdW single point on a slab in our DFT code, with a search for lower electronic states, 2 runs (84 to 89 atoms): 40 to 56 s each on 16 vCPUs (AMD EPYC).", "RPBE single point on a slab in our DFT code, with a search for lower electronic states, 2 runs (84 to 89 atoms): 23 to 31 s each on 16 vCPUs (AMD EPYC).", "searches for saddles and their ends with a learned potential, and not DFT (89 atoms): 21 s on one shared H100.", "rev-vdW-DF2 force constants of an adsorbate by finite differences in our DFT code (89 atoms): 285 s on 16 vCPUs (AMD EPYC)."]}